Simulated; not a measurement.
{"formula": "YCuSnS3", "space_group": "P2_1/m", "property": "electronic permittivity and Born charges", "method": {"name": "HSE06 perturbation theory, with the ions held, on the structure from r²SCAN", "program": "dft", "known_error": "In our tests of HSE06 on 19 crystals without moments, the electronic permittivity was typically 2% from the measured one, and at worst 35% too low."}, "notes": ["The indices and the reflectance, at normal incidence, hold well below the gap and above the vibrations, and the polarisability is by Clausius and Mossotti's relation. A single permittivity is a mean over directions, and the single index and the reflectance follow from the mean electronic permittivity. The principal indices are listed lowest first, and the birefringence is their spread.", "Tensors have x along a and y in the plane of a and b, and a Born tensor is that of the atom at its site's listed position, with a row for each direction of the field. An element's sites are numbered in the structure's order.", "The structure's stability wasn't tested in HSE06.", "The values leave out spin–orbit coupling.", "The remaining notes are on the crystal's structure and ground state.", "r²SCAN puts Cu's and Ag's filled d levels too high, so such a compound's gap is typically 0.6 to 1.1 eV too narrow, and can close."], "caution": "Some of these results are doubtful; see the notes after them.", "structure": {"cell": {"a": 4.006, "b": 10.279, "c": 6.708, "beta": 106.36}, "sites": [["Y", "2a", 0, 0, 0], ["Cu", "2e", 0.4539, 0.25, 0.9482], ["Sn", "2e", 0.5911, 0.25, 0.5095], ["S", "2e", 0.0671, 0.25, 0.153], ["S", "4f", 0.3735, 0.0692, 0.7312]], "relaxed_in": "r²SCAN", "starting_structure": "a calculated one from the Alexandria database"}, "values": {"electronic_permittivity": 7.47, "refractive_index": 2.73, "principal_refractive_indices": [2.698, 2.701, 2.8], "birefringence": 0.101, "reflectance_below_the_gap": 0.216, "electronic_polarisability_Å3_per_formula_unit": 21.6, "electronic_permittivity_tensor": [[7.3, 0, -0.1], [0, 7.29, 0], [-0.1, 0, 7.82]], "born_charges_e": [{"site": "Y", "mean": 3.97, "tensor": [[4.24, 0.25, -0.13], [0.14, 4.58, -0.93], [-0.12, 0.58, 3.08]]}, {"site": "Cu", "mean": 0.49, "tensor": [[0.55, 0, 0.04], [0, 0.22, 0], [0.23, 0, 0.7]]}, {"site": "Sn", "mean": 3.48, "tensor": [[2.81, 0, -0.24], [0, 3.17, 0], [-0.41, 0, 4.47]]}, {"site": "S1", "mean": -2.56, "tensor": [[-2.05, 0, -0.51], [0, -2.77, 0], [-0.66, 0, -2.85]]}, {"site": "S2", "mean": -2.69, "tensor": [[-2.78, -0.27, 0.42], [-0.48, -2.6, 1.19], [0.48, 0.58, -2.69]]}]}, "ground_state": {"method": "r²SCAN", "program": "dft", "energy_above_hull_meV_per_atom": 27, "magnetic_order": "none"}, "notes_on_the_results": {"notes": ["Those differ slightly, which adds to the error of any difference between the runs, and can by itself fail a check.", "The field's first k-mesh was too coarse, so HSE06's response is from a finer one."]}, "run_times": {"this_property": ["HSE06 single point (12 atoms, 16 k-points): 16 s on 16 vCPUs (AMD EPYC).", "HSE06 DFPT permittivity and Born charges with their ground state (12 atoms, 16 k-points): 9.1 min on 16 vCPUs (Intel Xeon).", "r²SCAN DFPT permittivity and Born charges with their ground state (12 atoms, 16 k-points): 39 s on 16 vCPUs (AMD EPYC).", "r²SCAN DFPT permittivity and Born charges with their ground state (12 atoms, 56 k-points, further k-points of its own for the field's response): 42 s on 16 vCPUs (AMD EPYC).", "HSE06 DFPT permittivity and Born charges with their ground state (12 atoms, 80 k-points, further k-points of its own for the field's response): 3.0 min on 32 vCPUs (AMD EPYC).", "Together these used 4.4 vCPU-hours."]}}